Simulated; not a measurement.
{"formula": "Tl2HgTcCl8", "space_group": "P-1", "property": "orbital make-up of the electronic states", "method": {"name": "r²SCAN+rVV10, with Löwdin's projections of the states", "program": "our DFT code", "known_error": "In our tests on 61 crystals, our DFT code and VASP agreed within 0.05 eV on a centre and 1 point on a share nine times in ten, but another choice of orbitals often changes a share by 10 to 60% of itself, and typically moves a centre by 0.1 eV, or by 0.3 for an early metal's d and 0.7 for a metal's p."}, "notes": ["Our DFT code projects the states on free atoms' orbitals, made orthogonal by Löwdin's method, and our own script averages over energy, so counts and shares are approximate.", "A shell's centre is the mean energy of the middle 80% of its filled states, over all its element's atoms, and its marks are the means around their 10% and 90% points. Its count includes its share of the bonds, so a formally empty shell has one too.", "Energies are from the valence-band top, and states are counted down to −12 eV, or −17 for Tl 6s, Tl 6p, Hg 5d and Cl 3p. A shell may have gaps between its marks, so its centre is a mean and needn't be a level. Weight in a distant band can pull a mark far out, and the centre too.", "The shares of the highest filled and the lowest empty state are means over any states that are degenerate with them. Those within 0.3 eV can differ, since a flatter band nearby can outweigh that state.", "The rest of the states lies in shells that aren't named, such as most elements' outer s, or in no orbital, as between the atoms. Most metals' empty p shells aren't projected on, so their neighbours' counts and shares take in part of that weight.", "These states are calculated without spin–orbit coupling, which would split Hg 5d and Tl 6p.", "The remaining notes are on the crystal's structure and ground state.", "Without a U, the gap in r²SCAN+rVV10 of a compound with moments on an open d shell can be several times too narrow.", "r²SCAN+rVV10 can choose the wrong magnetic order, or give one to a crystal that really has none."], "values": {"filled_shells": {"Tl 6s": {"electrons_per_atom": 2.0, "centre_eV": -2.93, "lower_mark_eV": -4.8, "upper_mark_eV": -0.4}, "Tl 6p": {"electrons_per_atom": 0.8, "centre_eV": null, "lower_mark_eV": null, "upper_mark_eV": -1.2}, "Hg 5d": {"electrons_per_atom": 9.9, "centre_eV": -6.14, "lower_mark_eV": -6.9, "upper_mark_eV": -4.8}, "Tc 4d": {"electrons_per_atom": 5.1, "centre_eV": -2.94, "lower_mark_eV": -4.6, "upper_mark_eV": -0.2}, "Cl 3p": {"electrons_per_atom": 5.4, "centre_eV": -2.32, "lower_mark_eV": -4.3, "upper_mark_eV": -0.9}}, "shares_within_0.3_eV_of_the_valence_band_top_percent": {"Cl 3p": 51, "Tc 4d": 31, "Tl 6s": 15, "Tl 6p": 2, "Hg 5d": 1, "the rest": 1}, "shares_within_0.3_eV_of_the_conduction_band_bottom_percent": {"Tc 4d": 75, "Cl 3p": 19, "Tl 6p": 2, "Tl 6s": 1, "the rest": 3}, "shares_of_the_highest_filled_state_percent": {"Cl 3p": 50, "Tc 4d": 32, "Tl 6s": 16, "Tl 6p": 1, "the rest": 1}, "shares_of_the_lowest_empty_state_percent": {"Tc 4d": 75, "Cl 3p": 16, "Tl 6p": 4, "the rest": 4}}, "structure": {"cell": {"a": 6.601, "b": 6.829, "c": 8.917, "alpha": 74.45, "beta": 71.37, "gamma": 64.48}, "sites": [["Tl", "2i", 0.3796, 0.3938, 0.3146], ["Hg", "1a", 0, 0, 0], ["Tc", "1b", 0, 0, 0.5], ["Cl", "2i", 0.1458, 0.6284, 0.6153], ["Cl", "2i", 0.1859, 0.6282, 1.0004], ["Cl", "2i", 0.2098, 0.0826, 0.6284], ["Cl", "2i", 0.3106, 0.932, 0.2701]], "relaxed_in": "r²SCAN+rVV10", "starting_structure": "a calculated one from the Alexandria database"}, "ground_state": {"method": "r²SCAN+rVV10", "program": "our DFT code", "energy_above_hull_meV_per_atom": 41, "magnetic_order": "antiferromagnetic"}, "notes_on_the_results": {"notes": ["Part of Tl 6p lies far down, among the s bands, which pull its lower mark down to −14.9 eV, and can pull its centre too, which comes out at −5.56 eV, so neither is given as a value."]}, "run_times": {"this_property": ["Our DFT code, r²SCAN+rVV10 single point with density of states (24 atoms, 36 k-points, 315-point k-mesh for the density of states, spin-polarised): 6.2 min on 16 vCPUs (Intel Xeon)."]}}